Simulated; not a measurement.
{"formula": "Ba2P6O17", "space_group": "P2_1/c", "property": "effective masses", "method": {"name": "r²SCAN without spin–orbit coupling or phonons, as the bare bands' conductivity masses, averaged over each edge's carriers at 300 K", "program": "The DFT code and BoltzTraP2 26.3.1", "known_error": "We have no test on bands as narrow as its holes', whose masses depend strongly on the functional, and whose real carriers often hop as small polarons, while in our tests the electrons' masses of 12 semiconductors were 8% off HSE06's."}, "notes": ["A carrier's mass is the harmonic mean over directions.", "The distance to the next band is the least at one k-point, among the states within 0.1 eV of the edge.", "A density-of-states mass gives the effective density of states at 300 K, and can lie under the conductivity mass where a band isn't parabolic.", "Values are capped at 50 mₑ. A heavier mass is only rough, and the interpolation's noise can make it far too light.", "Coordinates of k are in the reciprocal axes of the conventional cell.", "The remaining notes are on the crystal's structure and ground state.", "The gap in r²SCAN is typically 20 to 30% too narrow, by our tests."], "caution": "Some of these results are doubtful; see the notes after them.", "values": {"electron_mass_mₑ": 0.59, "electron_masses_by_direction_mₑ": {"at 8° from a": 0.63, "across that direction": 0.57}, "electron_density_of_states_mass_mₑ": 0.58, "effective_density_of_conduction_states_at_300_K_per_cm3": 1.1e+19, "conduction_bottom_at": "Γ", "distance_to_the_next_conduction_band_eV": 0.25, "hole_mass_mₑ": 35, "hole_masses_by_direction_mₑ": {"along c": 12, "normal to the bc plane": "over 50", "along b": "over 50"}, "hole_density_of_states_mass_mₑ": 18, "effective_density_of_valence_states_at_300_K_per_cm3": 1.9e+21, "valence_top_at": "zone-boundary point k = (0, 0.5, 0.5)", "distance_to_the_next_valence_band_eV": 0.0}, "structure": {"cell": {"a": 6.467, "b": 18.628, "c": 8.005, "beta": 109.6}, "sites": [["Ba", "4e", 0.418, 0.0773, 0.6535], ["P", "4e", 0.0155, 0.0314, 0.1879], ["P", "4e", 0.1581, 0.682, 0.0272], ["P", "4e", 0.1861, 0.6711, 0.4083], ["O", "2a", 0, 0, 0], ["O", "4e", -0.0393, 0.6362, 0.975], ["O", "4e", -0.0136, 0.6177, 0.3504], ["O", "4e", 0.0708, 0.7374, 0.4604], ["O", "4e", 0.1858, 0.5126, 0.2736], ["O", "4e", 0.2387, 0.0158, 0.3159], ["O", "4e", 0.2407, 0.6945, 0.2403], ["O", "4e", 0.3534, 0.6656, 0.9781], ["O", "4e", 0.381, 0.645, 0.5494]], "relaxed_in": "r²SCAN", "starting_structure": "a calculated one from the Materials Project"}, "ground_state": {"method": "r²SCAN", "program": "dft", "energy_above_hull_meV_per_atom": 28, "magnetic_order": "none"}, "notes_on_the_results": {"notes": ["Holes, whose edge lies at the zone-boundary point k = (0, 0.5, 0.5): 12.0 mₑ along c, 460 normal to the bc plane and 1400 along b, with a harmonic mean of 34.7. Their density-of-states mass, with all bands and valleys, is 18.1 mₑ. Two bands meet at the edge, to within 5 meV.", "HSE06 puts the valence top near k = (0.19, 0, −0.46), so the holes' masses may differ from these.", "The remaining notes are on the crystal's structure and ground state.", "The crystal's relaxation moved far from the starting structure.", "The crystal lies 28 meV per atom above another structure of this formula, one from the Materials Project in space group P2_1."]}, "run_times": {"this_property": ["r²SCAN single point with band energies, 7 runs (50 atoms, 10 k-points): from 14 s (bands at 1 k-point) to 3.5 min (bands at 320 k-points) on 16 vCPUs, summing to 11 min.", "BoltzTraP2, band interpolation and Boltzmann transport (50 atoms, 13 bands, 398 irreducible k-points): 15 s on 4 vCPUs (AMD EPYC).", "Together these used 3.1 vCPU-hours."]}}